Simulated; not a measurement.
{"capacitor": "A film of wurtzite Al₀.₆₇Sc₀.₃₃N (0001), 8 cation planes thick, at the polar bulk's lattice, between Ti-ended TiC(111) electrodes", "model": "It's a periodic stack at 0 K, which starts as one domain with abrupt, coherent interfaces, though the search may move their outermost anions. One slab of the electrode joins the film's top to the next image's bottom, which shorts the capacitor. The cell's area is 27.6 Å², each plane has 3 of the film's cations, and the electrodes are strained onto it. The alloy is one ordered arrangement, with the same composition in every layer, and its rarer cations in zigzag chains of neighbours across the film, so its gap can differ from a random alloy's. Unless a change is named, the film starts stoichiometric, in whole bilayers. Polarisation is counted from the flat, layered form's, so it points to the metal-polar face.", "method": "Plane-wave PAW DFT in VASP 6.6.1 at 520 eV, with 6 irreducible k-points, Gaussian smearing of 0.15 eV and no spin. For each face the learned potential PET-MAD proposed structures, from a basin-hopping search of the registry and the outermost atoms' places, at one orientation of the electrode. The whole stack's atoms and its third cell vector were then relaxed in r²SCAN+rVV10, with PET-MAD proposing the steps. Every other method is a single point on that structure. A barrier is the distance from the Fermi level to the film's band edge, extrapolated to its outermost cations along the straight line of the electrostatic potential at its middle's atoms, whose slope is the field. In a polar (001) fluorite that line is fitted with a tail from each face, which falls to 31% a plane, so its field is the one that the middle would have without the faces' distortions. r²SCAN+rVV10's edges are those of a crystal that repeats the film's middle, on a Γ-centred mesh and without spin–orbit coupling. Each other method's edges are those, moved by its difference from r²SCAN+rVV10 in the bulk. r²SCAN+rVV10, PBEsol, LDA and RPBE, whose gaps are too small, are each self-consistent in the whole stack, as is TASK, whose gap is wider. The values with HSE06's edges keep r²SCAN+rVV10's potential and Fermi level in the stack. The polarisation is the Berry phase of the crystal that repeats the middle, and the displacement field adds the electrons' response to the film's field, by PBEsol's optical permittivity. A layer's offset is null where it lacks a fifth or more of the bulk's anions. A contact is a pair within 1.2 times the sum of its covalent radii, and isn't a bond where anions lie between two metals.", "known_errors": "These ideal interfaces miss our marks against measured ones, which are rough, oxidised and full of defects. Our 52 barriers with HSE06's edges are a mean of 0.6 eV (28%) off, counting three that we couldn't calculate as wholly wrong, and their changes between electrodes 0.47 eV (94%), with 71% of signs right. In GaN the Fermi level always came out too near the valence band, by up to 1.2 eV. In our own tests, HSE06 in the whole stack differed from its edges alone by a mean of 0.15 eV, and by up to 0.7 (25%). An electrode twice as thick moved two stacks' barriers by up to 0.07 eV (3%), and Quantum ESPRESSO matched VASP's PBEsol barriers to a mean of 0.01 eV (under 1%). The barriers' changes on switching also miss our mark. Eight are a mean of 0.7 eV (130%) from measured ones, which is worse than guessing no change. SrRuO₃'s screening length on BaTiO₃ is 2.1 and 3.4 times two measured ones. An electrode twice as thick moved two stacks' changes by 0.05 eV (14 and 10%). Faces of nearly the same energy can have very different barriers, and the search can miss a lower one. Between HfO₂, Hf₀.₅Zr₀.₅O₂ and ZrO₂ on one electrode, beyond the usual shift between those films, 30% of the barriers differed by over 0.25 eV (14% of their mean), and the worst by 2.5 eV, which can reverse the change on switching. So such a difference may come from the face that was found, and not from the film or electrode.", "numerical_checks": "The relaxation took 5 DFT points, and left a largest force of 0.024 eV/Å. A single point with spin ended with moments of up to 0.09 µB, on Ti, and an energy 0.008 eV a cell lower. A finer k-mesh moves PBEsol's barriers by up to 0.025 eV (0.9% of its gap), and the voltage across the film from -0.370 to -0.392 V (by 6%). Spin moves r²SCAN+rVV10's barriers by up to 0.061 eV (1.9% of its gap), and the voltage across the film from -0.457 to -0.391 V (by 14%).", "doubts": ["The electrode is strained by up to 7.1%.", "Some of these results are doubtful; see the notes after them."], "the_film's_bulk": {"lattice": "stress-free", "atoms_in_its_cell": 12, "that_cell's_r²SCAN+rVV10_edges_A": [5.636, 5.657, 4.96], "angles_deg": [90.0, 90.0, 119.9], "gaps_eV": {"r²SCAN+rVV10": 3.28, "PBEsol": 2.8, "LDA": 2.75, "RPBE": 2.94, "TASK": 3.93, "HSE06": 4.2}, "the_polar_phase's_r²SCAN+rVV10_polarisation_across_the_film_uC_per_cm2": 106.3, "its_PBEsol_optical_permittivity": 5.7}, "the_electrodes": {"crystal": "rock-salt TiC", "face": "Ti-ended TiC(111)", "r²SCAN+rVV10_bulk_a_b_c_A": [4.319, 4.319, 4.319], "principal_strains_to_fit_the_film_percent": [7.1, 6.6], "atomic_planes": 7, "atoms_in_its_first_plane": {"Ti": 3}}, "on_switching": {"about": "The downward state is the upward one inverted. Each polarity has its own lowest interfaces, so these include any change in their bonding or registry, which a real electrode may not follow. The effective screening length is ε₀ times the barrier's change over the displacement field's, and is negative where that bonding outweighs the imperfect screening.", "either_electrode": {"electron_barrier_with_the_polarisation_pointing_away_less_towards_it_eV": {"r²SCAN+rVV10": 0.46, "PBEsol": 0.37, "LDA": 0.36, "RPBE": 0.4, "TASK": 0.55, "the_methods_agree_in_sign": "yes", "PBEsol_on_a_finer_k-mesh": 0.39, "r²SCAN+rVV10_with_spin": 0.39}, "r²SCAN+rVV10_effective_screening_length_A": 0.02}}, "polarised_upwards": {"outcome": "It stays polar, with 98% of the bulk's polarisation across its middle.", "between_the_outermost_cation_planes_A": 17.23, "barriers_at_the_bottom_and_top_eV": {"HSE06's edges on r²SCAN+rVV10's line-up": {"for_electrons": [0.99, 0.54], "for_holes": [3.13, 3.59]}, "r²SCAN+rVV10": {"for_electrons": [0.66, 0.2], "for_holes": [2.55, 3.01]}, "PBEsol": {"for_electrons": [0.48, 0.11], "for_holes": [2.24, 2.61]}, "LDA": {"for_electrons": [0.45, 0.09], "for_holes": [2.22, 2.58]}, "RPBE": {"for_electrons": [0.56, 0.16], "for_holes": [2.31, 2.71]}, "TASK": {"for_electrons": [0.92, 0.37], "for_holes": [2.93, 3.48]}, "PBEsol_on_a_finer_k-mesh": {"for_electrons": [0.48, 0.09], "for_holes": [2.24, 2.63]}, "r²SCAN+rVV10_with_spin": {"for_electrons": [0.6, 0.2], "for_holes": [2.62, 3.01]}}, "upward_field_in_the_film_MV_per_cm": {"r²SCAN+rVV10": -2.7, "PBEsol": -2.1, "LDA": -2.1, "RPBE": -2.3, "TASK": -3.2}, "r²SCAN+rVV10_in_the_middle": {"upward_polarisation_of_its_structure_at_no_field_uC_per_cm2": 104.1, "upward_displacement_field_uC_per_cm2": 102.7, "strain_across_the_film_percent": -0.1}, "r²SCAN+rVV10_cation_planes_from_the_bottom": {"height_A": [0.0, 2.48, 4.95, 7.42, 9.9, 12.38, 14.84, 17.23], "cations'_offset_above_their_layer's_anions_A": [0.51, 0.49, 0.49, 0.49, 0.5, 0.49, 0.47, 0.42], "that_offset_in_the_bulk_A": [0.5, 0.5, 0.5, 0.5, 0.5, 0.5, 0.5, 0.5], "states_at_the_Fermi_level_per_eV_and_cation": [0.086, 0.0087, 0.0021, 0.00051, 0.0013, 0.008, 0.027, 0.1], "cations'_mean_Bader_charge_e": [2.19, 2.22, 2.23, 2.23, 2.23, 2.22, 2.22, 1.58]}, "r²SCAN+rVV10_interfaces": {"bottom": {"outermost_cations_to_the_electrode's_first_plane_A": 2.54, "that_plane's_buckling_A": 0.05, "outermost_non-metals'_heights_beyond_those_cations_A": {"N": [0.39, 0.58, 0.58]}, "contacts_from_the_film_to_the_electrode": [{"pair": "N–Ti", "per_nm2": 10.9, "shortest_and_mean_A": [1.99, 2.04]}, {"pair": "Sc–Ti", "per_nm2": 10.9, "shortest_and_mean_A": [3.11, 3.11]}, {"pair": "Al–Ti", "per_nm2": 21.7, "shortest_and_mean_A": [3.19, 3.19]}], "Bader_charge_of_the_electrode's_nearer_half_e_per_nm2": 4.55, "outermost_non-metals'_mean_Bader_charges_e": {"N": -2.13}, "search": "Of 192 structures relaxed on PET-MAD, no other was distinct and low enough to try in DFT."}, "top": {"outermost_cations_to_the_electrode's_first_plane_A": 2.17, "that_plane's_buckling_A": 0.02, "outermost_non-metals'_heights_beyond_those_cations_A": {"N": [-0.43, -0.43, -0.39]}, "contacts_from_the_film_to_the_electrode": [{"pair": "N–Ti", "per_nm2": 10.9, "shortest_and_mean_A": [2.56, 2.59]}, {"pair": "Al–Ti", "per_nm2": 21.7, "shortest_and_mean_A": [2.77, 2.78]}, {"pair": "Sc–Ti", "per_nm2": 10.9, "shortest_and_mean_A": [3.06, 3.06]}], "Bader_charge_of_the_electrode's_nearer_half_e_per_nm2": 2.6, "outermost_non-metals'_mean_Bader_charges_e": {"N": -2.26}, "search": "Of 192 structures relaxed on PET-MAD, no other was distinct and low enough to try in DFT."}}, "r²SCAN+rVV10_structure": {"formula": "N24Sc8Al16Ti12C9", "cell_A": [[5.636, 0.0, 0.0], [-2.818, 4.905, 0.0], [-1.876, -0.002, 28.843]], "atoms_x_y_z_A": "Ti 0.00 0.00 -4.86; Ti 2.82 1.63 -4.82; Ti 0.00 3.29 -4.82; C -1.85 3.27 -3.46; C 0.97 1.65 -3.46; C 3.72 0.00 -3.45; Ti -0.91 1.60 -2.56; Ti 1.91 3.32 -2.56; Ti 1.82 0.00 -2.51; N 4.61 1.78 -0.58; N 1.79 3.13 -0.58; N 2.03 0.00 -0.39; Sc 5.58 0.00 -0.03; Al 0.01 3.24 0.02; Al 2.83 1.68 0.02; N 0.09 3.13 1.90; N 2.91 1.79 1.90; N 5.50 0.00 2.17; Sc 1.96 0.00 2.42; Al -0.95 1.69 2.51; Al 1.87 3.22 2.51; N 4.60 1.80 4.39; N 1.78 3.11 4.39; N 2.03 0.00 4.60; Sc 5.57 0.00 4.86; Al 2.83 1.69 4.99; Al 0.01 3.22 5.00; N 0.09 3.12 6.87; N 2.91 1.79 6.87; N 5.49 0.00 7.04; Sc 1.94 0.00 7.34; Al -0.95 1.68 7.46; Al 1.87 3.23 7.46; N 4.61 1.78 9.35; N 1.79 3.13 9.35; N 2.02 0.00 9.52; Sc 5.58 0.00 9.85; Al 0.01 3.23 9.93; Al 2.83 1.68 9.93; N 0.09 3.13 11.81; N 2.90 1.78 11.81; N 5.50 0.00 12.06; Sc 1.96 0.00 12.35; Al -0.96 1.70 12.40; Al 1.86 3.21 12.40; N 4.59 1.82 14.28; N 1.77 3.09 14.28; N 2.04 0.00 14.56; Sc 5.53 0.00 14.72; Al 0.02 3.20 14.91; Al 2.84 1.71 14.91; N 0.10 3.10 16.81; N 2.92 1.81 16.81; N 5.47 0.00 16.84; Sc 1.91 0.00 17.01; Al -0.93 1.63 17.34; Al 1.89 3.27 17.35; Ti 5.60 0.01 19.39; Ti 0.02 3.25 19.40; Ti 2.83 1.66 19.41; C -1.87 3.28 20.40; C 3.75 0.00 20.41; C 0.94 1.63 20.41; Ti 1.88 0.00 21.70; Ti -0.93 1.64 21.73; Ti 1.88 3.27 21.73; C 0.00 0.00 22.88; C 0.01 3.27 22.88; C 2.83 1.64 22.88"}}, "notes_on_the_results": {"doubts": ["In this stack, in r²SCAN+rVV10 a band edge at a face is within 0.3 eV of the Fermi level or past it, so carriers may spill into the film and screen it more than they would with the true gap."]}, "run_times": ["r²SCAN+rVV10 relaxation of the film's bulk crystal in VASP (12 atoms): 1,844 s on 32 vCPUs (AMD EPYC).", "r²SCAN+rVV10, PBEsol, LDA, RPBE, TASK band edges of the film's bulk crystal in VASP (12 atoms): 82 s on 32 vCPUs (Intel Xeon).", "HSE06 band edges of the film's bulk crystal in VASP (12 atoms): 927 s on 32 vCPUs (AMD EPYC).", "r²SCAN+rVV10 Berry phases and PBEsol optical permittivity of the film's bulk crystal in VASP (12 atoms): 672 s on 32 vCPUs (AMD EPYC).", "r²SCAN+rVV10 relaxation of an electrode's bulk crystal in VASP (8 atoms): 642 s on 16 vCPUs (AMD EPYC).", "search for an interface's structure with the learned potential PET-MAD, 2 runs (45 atoms): 208 to 233 s each on 32 vCPUs (AMD EPYC).", "first relaxation of a capacitor with the learned potential PET-MAD (69 atoms): 18 s on 8 vCPUs (AMD EPYC).", "r²SCAN+rVV10 relaxation of a capacitor in VASP, with steps from PET-MAD (69 atoms): 964 s on 32 vCPUs (Intel Xeon).", "r²SCAN+rVV10 single point of a capacitor in VASP, with Bader charges by critic2 (69 atoms): 291 s on 32 vCPUs (AMD EPYC).", "PBEsol, LDA, RPBE single points of a capacitor in VASP (69 atoms): 491 s on 32 vCPUs (AMD EPYC).", "PBEsol single point of a capacitor in VASP (69 atoms): 440 s on 32 vCPUs (Intel Xeon).", "r²SCAN+rVV10 single point of a capacitor with spin in VASP (69 atoms): 627 s on 32 vCPUs (Intel Xeon).", "TASK single point of a capacitor in VASP (69 atoms): 324 s on 32 vCPUs (AMD EPYC).", "r²SCAN+rVV10 band edges and Berry phase of a crystal that repeats the film's middle in VASP (12 atoms): 121 s on 32 vCPUs (Intel Xeon)."]}